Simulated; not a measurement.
{"material": "amorphous Zn₅₅In₄₅ oxide", "family": "amorphous oxide semiconductors", "design": {"base": "Zn", "second": "In", "second_percent": 45, "third": null, "third_percent": 0, "fourth": null, "fourth_percent": 0}, "nominal_atomic_percent": {"In": 20.22, "O": 55.06, "Zn": 24.72}, "method": "One cell of this glass, which learned potentials quenched from the melt and DFT then relaxed. One cell's values scatter about the glass's. Springs kept the hot anions from pairing. So fast a quench leaves more disorder than a real glass has, and the composition may really crystallise or unmix. VASP then calculated the cells in r²SCAN+rVV10 at one k-point, without spin. A cell counts as relaxed if no force is over 0.15 eV/Å. A learned potential proposes how the ions follow a strain or a field, and directions in which it slides are pinned. That can leave one cell's modulus a fifth too high. The moduli are Voigt's averages, an upper bound. Neighbours are counted within 1.32 times the cation's usual distance to its three nearest anions, and their means are over the cations. The mean bond length averages each kind of bond's median. The formation energy is from the elements' crystals and molecules, whose runs had their own cutoff and k-meshes, with no correction. The electrons' responses are plain r²SCAN's. The spectrum is of independent electrons on a finer mesh, with the empty bands raised by HSE06's shift. Tauc's line is fitted where α is 30,000 to 200,000 per cm, and no gap is given where it ends well below the cells' lowest transitions. The index is at 633 nm, from ε∞ in a finite field, with that spectrum's dispersion.", "check_against_measurements": {"summary": "Against measurements on dense films and bulk glasses of oxides and oxynitrides, this method's mean error, and its root-mean-square error in a change, were: density 1% low and 5% (45 cases); Young's modulus 18% low and 21% (29 cases); index 1% high and 3% (34 cases); dielectric constant κ 3% low and 37% (76 cases); Tauc gap 13% low and 23% (31 cases, and 1 with no value). Over amorphous materials of all sorts, they were 1% high and 2% for 50 bond lengths, and 1% high and 13% for 53 coordination numbers. No formation energy or thermal conductivity was compared.", "properties": {"density": {"bar": "met", "least_change_taken_as_resolved": "12%"}, "Young's modulus": {"bar": "missed, with an error in a change of 21% (23% among films), against a bar of 11% and 64% for predicting no change", "least_change_taken_as_resolved": "26%"}, "refractive index": {"bar": "missed, with an error in a change of 4.1% among films, against a bar of 3.5% and 19% for predicting no change", "least_change_taken_as_resolved": "7%"}, "dielectric constant κ": {"bar": "missed, with an error in a change of 37% (45% among films), against a bar of 15% and 90% for predicting no change", "least_change_taken_as_resolved": "57%"}, "mean bond length": {"bar": "missed, with an error in a change of 2.7% among films, against a bar of 2% and 22% for predicting no change", "least_change_taken_as_resolved": "4%"}, "mean coordination number": {"bar": "missed, with an error in a change of 13% (15% among films), against a bar of 10% and 69% for predicting no change", "least_change_taken_as_resolved": "17%"}}}, "atoms_in_the_cell": {"In": 20, "O": 55, "Zn": 25}, "density_g_per_cm3": 6.191, "youngs_modulus_gpa": 103.624, "mean_coordination": 4.756, "mean_bond_length_angstrom": 2.075, "formation_energy_ev_per_atom": -1.647, "bulk_modulus_gpa": 101.485, "shear_modulus_gpa": 38.962, "failures": [], "structure_from_the_learned_potential": {"cubic_cell_side_angstrom": 10.918, "positions_angstrom": {"In": [[7.468, 4.702, 4.268], [7.968, 2.381, 7.666], [9.306, 7.633, 4.775], [6.31, 8.15, 6.186], [0.308, 9.343, 9.742], [1.934, 1.075, 5.121], [5.418, 9.849, 2.944], [3.516, 8.633, 0.615], [0.733, 2.786, 2.966], [1.302, 9.528, 2.891], [9.076, 9.552, 1.658], [7.507, 1.919, 2.221], [3.063, 3.983, 10.758], [10.78, 3.802, 10.266], [2.07, 5.766, 2.475], [3.544, 1.249, 2.497], [7.543, 4.142, 10.214], [5.254, 1.473, 10.686], [2.554, 1.34, 9.149], [10.765, 4.623, 5.523]], "O": [[1.256, 5.179, 0.482], [0.632, 0.54, 9.64], [2.946, 8.002, 6.896], [4.137, 0.019, 9.356], [1.609, 3.216, 9.336], [6.282, 5.811, 2.894], [9.1, 9.803, 9.627], [7.566, 6.496, 5.497], [8.746, 3.899, 5.848], [10.882, 7.223, 9.575], [9.277, 1.038, 6.824], [9.062, 2.695, 9.545], [6.017, 1.875, 6.846], [5.235, 8.04, 1.734], [0.318, 4.798, 7.537], [8.976, 6.358, 3.189], [2.085, 7.75, 2.011], [8.798, 0.643, 1.119], [3.639, 4.322, 6.586], [2.275, 8.584, 9.881], [9.25, 5.107, 0.126], [10.08, 9.325, 3.648], [5.799, 3.384, 4.221], [5.479, 6.539, 7.284], [10.893, 6.885, 5.851], [8.221, 9.096, 6.046], [4.902, 8.171, 9.895], [10.918, 9.433, 7.546], [8.161, 7.901, 0.708], [1.875, 1.047, 7.144], [5.132, 9.672, 7.047], [6.85, 1.083, 9.321], [8.557, 7.036, 8.282], [4.432, 0.38, 4.377], [6.462, 3.11, 0.749], [3.359, 5.897, 4.287], [6.178, 5.737, 10.588], [7.737, 1.109, 4.224], [0.408, 4.842, 3.392], [3.739, 4.805, 1.624], [2.771, 2.716, 3.863], [1.327, 0.752, 3.002], [0.075, 2.624, 1.064], [8.693, 3.487, 2.949], [5.042, 8.422, 4.532], [1.908, 9.794, 4.955], [4.314, 2.873, 9.298], [5.705, 0.752, 1.802], [7.464, 9.237, 3.098], [3.114, 5.597, 9.268], [6.918, 4.144, 8.197], [3.378, 10.103, 2.066], [0.193, 2.506, 4.986], [0.16, 9.801, 1.009], [3.268, 1.938, 0.571]], "Zn": [[8.465, 10.312, 4.548], [7.404, 5.782, 7.323], [7.414, 7.299, 2.478], [1.704, 6.64, 10.119], [9.079, 6.95, 10.226], [4.704, 6.894, 3.337], [9.213, 2.075, 5.096], [2.184, 4.423, 7.871], [3.69, 6.33, 6.295], [5.62, 4.809, 1.401], [3.763, 9.538, 5.568], [5.856, 1.59, 4.956], [4.899, 6.316, 9.135], [5.613, 0.323, 7.99], [5.063, 3.458, 7.615], [10.447, 6.564, 7.789], [8.576, 0.68, 10.07], [8.948, 9.102, 7.852], [3.776, 8.995, 8.487], [1.177, 8.525, 6.334], [6.374, 7.72, 0.05], [0.075, 0.802, 0.654], [9.664, 4.966, 2.067], [0.03, 0.542, 7.623], [4.018, 4.049, 4.572]]}}, "structure_relaxed_by_dft": {"cubic_cell_side_angstrom": 10.887, "positions_angstrom": {"In": [[7.464, 4.686, 4.25], [7.949, 2.38, 7.616], [9.286, 7.609, 4.765], [6.296, 8.116, 6.162], [0.297, 9.318, 9.716], [1.945, 1.075, 5.1], [5.406, 9.821, 2.944], [3.511, 8.624, 0.603], [0.71, 2.788, 2.956], [1.296, 9.499, 2.877], [9.049, 9.534, 1.662], [7.489, 1.917, 2.223], [3.054, 3.969, 10.721], [10.749, 3.803, 10.198], [2.059, 5.745, 2.463], [3.528, 1.251, 2.48], [7.521, 4.12, 10.177], [5.244, 1.464, 10.657], [2.542, 1.32, 9.132], [10.741, 4.603, 5.531]], "O": [[1.246, 5.163, 0.487], [0.619, 0.54, 9.609], [2.93, 7.979, 6.875], [4.128, 0.005, 9.345], [1.613, 3.193, 9.307], [6.266, 5.791, 2.897], [9.063, 9.778, 9.616], [7.555, 6.47, 5.473], [8.715, 3.881, 5.853], [10.844, 7.205, 9.561], [9.237, 1.013, 6.778], [9.042, 2.691, 9.492], [5.998, 1.868, 6.827], [5.224, 8.024, 1.724], [0.279, 4.769, 7.565], [8.969, 6.345, 3.171], [2.083, 7.726, 1.994], [8.786, 0.654, 1.129], [3.607, 4.296, 6.553], [2.265, 8.574, 9.847], [9.221, 5.085, 0.116], [10.063, 9.3, 3.654], [5.794, 3.367, 4.183], [5.456, 6.509, 7.243], [10.872, 6.846, 5.841], [8.192, 9.067, 6.032], [4.888, 8.142, 9.855], [10.871, 9.395, 7.53], [8.135, 7.891, 0.714], [1.884, 1.026, 7.124], [5.132, 9.64, 7.016], [6.836, 1.085, 9.299], [8.509, 7.023, 8.266], [4.387, 0.378, 4.378], [6.454, 3.094, 0.754], [3.334, 5.887, 4.269], [6.171, 5.718, 10.557], [7.703, 1.105, 4.209], [0.413, 4.838, 3.408], [3.73, 4.78, 1.623], [2.759, 2.717, 3.835], [1.296, 0.754, 2.978], [0.084, 2.641, 1.042], [8.705, 3.463, 2.959], [5.026, 8.398, 4.515], [1.89, 9.77, 4.935], [4.32, 2.868, 9.282], [5.688, 0.747, 1.806], [7.447, 9.215, 3.102], [3.104, 5.58, 9.242], [6.887, 4.126, 8.172], [3.361, 10.078, 2.063], [0.204, 2.501, 4.989], [0.158, 9.758, 1.004], [3.244, 1.926, 0.558]], "Zn": [[8.462, 10.296, 4.56], [7.391, 5.748, 7.297], [7.391, 7.278, 2.473], [1.705, 6.636, 10.101], [9.042, 6.927, 10.207], [4.684, 6.876, 3.317], [9.191, 2.074, 5.046], [2.165, 4.406, 7.845], [3.669, 6.305, 6.268], [5.611, 4.794, 1.403], [3.741, 9.506, 5.557], [5.819, 1.579, 4.948], [4.895, 6.284, 9.098], [5.614, 0.306, 7.974], [5.037, 3.452, 7.588], [10.41, 6.562, 7.776], [8.566, 0.693, 10.039], [8.894, 9.088, 7.838], [3.761, 8.965, 8.452], [1.163, 8.509, 6.312], [6.36, 7.706, 0.043], [0.085, 0.806, 0.664], [9.668, 4.96, 2.045], [0.023, 0.538, 7.585], [4.013, 4.04, 4.535]]}}, "run_times": ["melt and quench on the learned potential PET-MAD-S 1.6 (with VASP's single points, to correct its pressure), 6 runs (98 to 100 atoms): 1,792 to 4,966 s each on 16 vCPUs (AMD EPYC, Intel Xeon).", "r²SCAN+rVV10 relaxation in VASP, 6 runs (98 to 100 atoms): 762 to 4,712 s each on 16 vCPUs (AMD EPYC, Intel Xeon).", "r²SCAN response to a field in VASP, 4 runs (98 to 100 atoms): 1,683 to 4,246 s each on 16 vCPUs (AMD EPYC, Intel Xeon).", "r²SCAN+rVV10 force constants in VASP, 4 runs (98 to 100 atoms): 1,662 to 2,217 s each on 16 vCPUs (AMD EPYC, Intel Xeon).", "r²SCAN+rVV10 elastic constants in VASP, 6 runs (98 to 100 atoms): 2,352 to 3,422 s each on 16 vCPUs (AMD EPYC, Intel Xeon).", "HSE06 levels in VASP, 4 runs (98 to 100 atoms): 264 to 642 s each on 16 vCPUs (AMD EPYC, Intel Xeon).", "r²SCAN optical spectrum in VASP, 4 runs (98 to 100 atoms): 1,152 to 3,078 s each on 16 vCPUs (AMD EPYC, Intel Xeon)."]}